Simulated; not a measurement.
{"material": "amorphous Si₅₃C₃₀H₁₀N₇ at 2.502 g/cm³", "family": "covalent amorphous films", "design": {"base": "Si", "second": "H", "second_percent": 10, "third": "N", "third_percent": 7, "fourth": "C", "fourth_percent": 30, "packing": 100}, "nominal_atomic_percent": {"C": 30.0, "H": 10.0, "N": 7.0, "Si": 53.0}, "method": "One cell of this glass, which learned potentials quenched from the melt and DFT then relaxed. One cell's values scatter about the glass's. Springs hindered gas molecules from forming while it was hot, and where there is Si they also hinder any O from bonding to C or H. The density is an input. So fast a quench leaves far more dangling bonds than a real film has, and the composition may really crystallise or unmix. VASP then calculated the cells in r²SCAN+rVV10 at one k-point, without spin. A cell counts as relaxed if no force is over 0.15 eV/Å. A learned potential proposes how the ions follow a strain or a field, and directions in which it slides are pinned. That can leave one cell's modulus a fifth too high. The moduli are Voigt's averages, an upper bound. Neighbours are counted within 0.4 Å of the sum of their covalent radii but not across four-membered rings, and their means are over the atoms other than hydrogen. The mean bond length averages each kind of bond's median, and leaves out bonds to hydrogen. The formation energy is from the elements' crystals and molecules, whose runs had their own cutoff and k-meshes, with no correction. The electrons' responses are plain r²SCAN's. The spectrum is of independent electrons on a finer mesh, with the empty bands raised by HSE06's shift. The index is at 633 nm, from ε∞ in a finite field, with that spectrum's dispersion. A defect's absorption can pull a cell's index below √ε∞.", "check_against_measurements": {"summary": "Against measurements on deposited films, at their measured densities, this method's mean error, and its root-mean-square error in a change, were: Young's modulus 15% high and 31% (9 cases, and 4 with no value); index 31% high and 76% (10 cases, and 7 with no value); dielectric constant κ 4% low and 23% (13 cases, and 1 with no value). Over amorphous materials of all sorts, they were 1% high and 2% for 50 bond lengths, and 1% high and 13% for 53 coordination numbers. The index did no better than predicting no change. No formation energy or thermal conductivity was compared.", "properties": {"Young's modulus": {"bar": "missed, with an error in a change of 31%, against a bar of 22% and 143% for predicting no change", "least_change_taken_as_resolved": "37%"}, "dielectric constant κ": {"bar": "missed, with an error in a change of 23%, against a bar of 15% and 40% for predicting no change", "least_change_taken_as_resolved": "27%"}, "mean bond length": {"bar": "missed, with an error in a change of 2.7% among films, against a bar of 2% and 22% for predicting no change", "least_change_taken_as_resolved": "4%"}, "mean coordination number": {"bar": "missed, with an error in a change of 13% (15% among films), against a bar of 10% and 69% for predicting no change", "least_change_taken_as_resolved": "17%"}}, "failed": {"refractive index": "an error in a change of 76%, against a bar of 3.5% and 18% for predicting no change"}}, "atoms_in_the_cell": {"C": 32, "H": 10, "N": 8, "Si": 56}, "density_g_per_cm3": 2.502, "youngs_modulus_gpa": 192.017, "mean_coordination": 3.875, "mean_bond_length_angstrom": 1.987, "formation_energy_ev_per_atom": 0.034, "pressure_gpa": -7.053, "static_dielectric_constant": 11.766, "refractive_index": 3.001, "bulk_modulus_gpa": 95.311, "shear_modulus_gpa": 82.466, "electronic_dielectric_constant": 7.88, "hse06_gap_between_levels_at_gamma_ev": 1.002, "failures": [], "structure_from_the_learned_potential": {"cubic_cell_side_angstrom": 11.133, "positions_angstrom": {"C": [[0.885, 8.415, 6.024], [3.149, 1.97, 4.136], [5.132, 2.183, 9.957], [1.564, 1.273, 1.534], [2.41, 5.679, 6.271], [0.841, 2.918, 6.345], [2.395, 0.068, 6.761], [7.542, 6.108, 9.255], [5.832, 3.027, 2.098], [6.788, 1.586, 7.769], [9.682, 0.566, 2.329], [8.885, 2.115, 5.224], [5.634, 8.906, 3.556], [2.989, 7.348, 3.591], [8.593, 10.253, 4.421], [2.607, 0.915, 9.725], [5.966, 3.312, 5.121], [11.126, 8.54, 3.008], [3.86, 2.64, 7.139], [11.105, 5.064, 8.164], [11.062, 0.088, 4.99], [5.103, 5.408, 7.659], [1.957, 7.343, 8.808], [10.225, 2.912, 0.376], [2.41, 4.027, 8.873], [10.518, 5.759, 4.914], [9.161, 7.218, 7.297], [10.779, 5.568, 1.683], [0.153, 3.05, 3.454], [2.537, 10.062, 3.946], [3.94, 8.469, 6.46], [3.457, 4.654, 3.501]], "H": [[11.113, 0.612, 10.27], [1.912, 10.023, 0.071], [8.664, 10.419, 8.974], [2.854, 7.652, 9.359], [6.697, 9.46, 6.051], [8.849, 7.403, 2.226], [5.287, 0.723, 5.72], [9.69, 8.16, 5.032], [9.494, 1.978, 7.804], [2.263, 8.696, 1.469]], "N": [[5.246, 4.839, 10.893], [7.767, 4.989, 5.943], [8.495, 4.222, 3.328], [8.08, 4.988, 0.706], [6.231, 5.881, 2.489], [3.796, 11.08, 1.603], [7.654, 7.402, 4.642], [5.217, 6.305, 5.186]], "Si": [[7.202, 9.124, 4.679], [10.459, 8.629, 7.192], [8.656, 2.138, 10.597], [10.814, 2.02, 9.931], [3.233, 6.061, 2.173], [10.23, 10.295, 3.469], [9.566, 10.54, 6.077], [8.249, 0.519, 0.984], [5.654, 0.499, 9.073], [7.252, 4.497, 2.151], [8.137, 9.202, 9.689], [0.595, 4.95, 6.274], [3.461, 2.397, 9.05], [5.311, 7.216, 6.906], [8.773, 6.398, 5.667], [6.098, 4.969, 9.25], [7.874, 3.605, 4.855], [0.702, 3.313, 8.251], [1.858, 8.664, 2.887], [1.417, 5.574, 9.41], [2.414, 3.037, 1.076], [3.399, 5.962, 4.736], [5.491, 2.017, 6.439], [6.607, 10.288, 11.011], [1.353, 5.242, 0.794], [10.945, 1.917, 1.875], [3.943, 10.151, 7.508], [10.249, 7.416, 1.708], [0.658, 8.766, 9.131], [10.272, 4.662, 3.31], [3.93, 8.828, 4.426], [4.825, 3.198, 0.407], [9.558, 5.963, 8.916], [7.484, 7.594, 8.104], [2.778, 0.529, 2.942], [6.794, 2.788, 9.24], [6.563, 1.275, 2.404], [2.107, 3.318, 3.31], [1.445, 10.241, 5.483], [3.45, 4.51, 7.417], [8.499, 1.324, 6.936], [5.371, 10.383, 1.975], [10.826, 2.055, 5.06], [6.204, 7.009, 3.777], [2.032, 10.747, 8.61], [9.969, 7.951, 10.523], [7.607, 6.518, 11.062], [2.558, 1.865, 6.062], [8.381, 0.902, 3.791], [9.77, 4.723, 0.275], [5.321, 6.225, 0.924], [11.016, 7.61, 4.666], [4.695, 3.216, 3.684], [6.034, 4.922, 6.048], [2.505, 0.23, 0.303], [2.282, 7.494, 6.925]]}}, "structure_relaxed_by_dft": {"cubic_cell_side_angstrom": 11.133, "positions_angstrom": {"C": [[0.874, 8.419, 6.029], [3.169, 1.992, 4.15], [5.187, 2.184, 10.014], [1.592, 1.258, 1.509], [2.417, 5.675, 6.269], [0.865, 2.933, 6.317], [2.385, 0.08, 6.78], [7.533, 6.099, 9.248], [5.836, 3.031, 2.097], [6.941, 1.811, 7.582], [9.677, 0.55, 2.297], [8.948, 2.157, 5.153], [5.623, 8.908, 3.596], [2.958, 7.353, 3.597], [8.583, 10.294, 4.451], [3.007, 0.714, 9.765], [5.961, 3.337, 5.073], [11.088, 8.548, 2.999], [3.905, 2.636, 7.155], [11.118, 5.068, 8.16], [11.064, 0.098, 4.969], [5.102, 5.407, 7.652], [1.946, 7.351, 8.816], [10.223, 2.891, 0.337], [2.414, 4.009, 8.877], [10.53, 5.763, 4.896], [9.163, 7.225, 7.308], [10.764, 5.571, 1.643], [0.183, 3.051, 3.409], [2.522, 10.066, 3.973], [3.932, 8.459, 6.433], [3.444, 4.672, 3.469]], "H": [[0.301, 0.69, 10.228], [2.014, 9.948, 0.067], [8.512, 10.484, 9.081], [2.842, 7.685, 9.366], [6.697, 9.461, 6.095], [8.804, 7.407, 2.135], [5.301, 0.741, 5.671], [9.686, 8.175, 5.054], [9.625, 2.162, 7.681], [2.248, 8.695, 1.488]], "N": [[5.233, 4.847, 10.915], [7.774, 5.009, 5.92], [8.506, 4.233, 3.309], [8.061, 5.017, 0.719], [6.2, 5.87, 2.516], [3.824, 11.049, 1.685], [7.663, 7.425, 4.636], [5.216, 6.317, 5.19]], "Si": [[7.205, 9.146, 4.717], [10.425, 8.654, 7.175], [8.676, 2.052, 10.514], [10.813, 1.995, 9.882], [3.189, 6.095, 2.181], [10.215, 10.293, 3.463], [9.57, 10.607, 6.089], [8.215, 0.515, 0.97], [4.944, 0.316, 9.596], [7.246, 4.496, 2.174], [8.05, 9.19, 9.687], [0.611, 4.963, 6.254], [3.525, 2.447, 9.064], [5.299, 7.203, 6.886], [8.786, 6.416, 5.666], [6.105, 4.895, 9.211], [7.885, 3.619, 4.843], [0.697, 3.307, 8.209], [1.825, 8.678, 2.907], [1.416, 5.577, 9.396], [2.427, 3.039, 1.053], [3.386, 5.96, 4.735], [5.558, 2.023, 6.424], [6.533, 10.165, 0.013], [1.343, 5.24, 0.776], [10.947, 1.908, 1.837], [3.9, 10.096, 7.469], [10.231, 7.426, 1.671], [0.627, 8.779, 9.106], [10.286, 4.663, 3.29], [3.912, 8.824, 4.446], [4.841, 3.2, 0.423], [9.589, 5.956, 9.003], [7.481, 7.58, 8.09], [2.784, 0.539, 2.995], [6.797, 2.682, 9.164], [6.565, 1.282, 2.411], [2.118, 3.317, 3.285], [1.424, 10.246, 5.499], [3.455, 4.497, 7.406], [8.583, 1.465, 6.891], [5.387, 10.316, 2.108], [10.861, 2.073, 5.01], [6.204, 7.026, 3.789], [2.054, 10.676, 8.62], [10.008, 8.016, 10.479], [7.364, 6.369, 11.026], [2.585, 1.878, 6.068], [8.405, 0.942, 3.782], [9.756, 4.706, 0.203], [5.27, 6.182, 0.973], [11.001, 7.613, 4.662], [4.691, 3.233, 3.676], [6.046, 4.912, 6.038], [2.587, 0.151, 0.387], [2.276, 7.493, 6.925]]}}, "run_times": ["melt and quenches on learned NEPs in LAMMPS, and an anneal on PET-MAD-S 1.6, 6 runs (106 to 107 atoms): 2,762 to 3,677 s each on 4 vCPUs (AMD EPYC, Intel Xeon).", "r²SCAN+rVV10 relaxation in VASP, 6 runs (106 to 107 atoms): 280 to 1,981 s each on 16 vCPUs (AMD EPYC, Intel Xeon).", "r²SCAN response to a field in VASP, 4 runs (106 to 107 atoms): 564 to 1,908 s each on 16 vCPUs (AMD EPYC, Intel Xeon).", "r²SCAN+rVV10 force constants in VASP, 4 runs (106 to 107 atoms): 438 to 583 s each on 16 vCPUs (AMD EPYC, Intel Xeon).", "r²SCAN+rVV10 elastic constants in VASP, 6 runs (106 to 107 atoms): 689 to 986 s each on 16 vCPUs (AMD EPYC, Intel Xeon).", "HSE06 levels in VASP, 4 runs (106 to 107 atoms): 87 to 184 s each on 16 vCPUs (AMD EPYC, Intel Xeon).", "r²SCAN optical spectrum in VASP, 4 runs (106 to 107 atoms): 283 to 524 s each on 16 vCPUs (AMD EPYC, Intel Xeon)."]}